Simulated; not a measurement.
{"formula": "CaAg(CO3)2", "space_group": "C2/c", "property": "Bader charges", "method": {"name": "r²SCAN, with Bader's analysis of the density", "program": "our DFT code", "known_error": "In our tests on over 100 crystals, our DFT code's and VASP's mean charges of an element differed by 0.01 e in the median, and by about 0.3 e at most, in perchlorates, where our DFT code's match a calculation with all the electrons."}, "notes": ["Sites are numbered by element in the order of the structure's list, and are given only where an element's atoms differ by 0.05 e or more.", "A Bader charge is not an oxidation state: in a salt it's usually smaller, and in an alloy it also counts how the atoms share the space.", "Our own script averages the atoms' charges, and gives any maximum of the density on a bond between two like atoms of a non-metal or metalloid to those atoms.", "The remaining notes are on the crystal's structure and ground state.", "r²SCAN can choose the wrong magnetic order, or give one to a crystal that really has none."], "caution": "The crystal's structure or ground state is in some doubt; see the notes after the results.", "values": {"mean_charges_e": {"Ag": 1.07, "Ca": 1.67, "C": 2.38, "O": -1.25}, "charges_of_unlike_sites_e": {"O1": -1.32, "O2": -1.15, "O3": -1.28}, "mean_basin_volumes_Å3": {"Ag": 16.8, "Ca": 12.1, "C": 3.2, "O": 14.6}}, "structure": {"cell": {"a": 7.992, "b": 10.203, "c": 6.332, "beta": 107.69}, "sites": [["Ag", "4e", 0, 0.1122, 0.25], ["Ca", "4e", 0, 0.5944, 0.25], ["C", "8f", 0.2464, 0.1504, 0.7335], ["O", "8f", 0.1263, 0.4089, 0.1277], ["O", "8f", 0.1287, 0.0783, 0.5974], ["O", "8f", 0.2335, 0.2751, 0.7286]], "relaxed_in": "r²SCAN", "starting_structure": "a calculated one from the Alexandria database"}, "ground_state": {"method": "r²SCAN", "program": "our DFT code", "energy_above_hull_meV_per_atom": 35, "magnetic_order": "antiferromagnetic"}, "notes_on_the_results": {"notes": ["The remaining notes are on the crystal's structure and ground state.", "Without a U, the gap in r²SCAN of a compound with moments on an open d shell can be several times too narrow."]}, "run_times": {"this_property": ["Our DFT code, r²SCAN single point with Bader charges (40 atoms, 90 k-points, spin-polarised): 1.8 min on 16 vCPUs (AMD EPYC)."]}}